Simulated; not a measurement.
{"formula": "Sc2Ru5Si3", "space_group": "Cmc2_1", "property": "electric field gradients and quadrupole couplings", "method": {"name": "r²SCAN", "program": "dft", "known_error": "In our tests on 74 crystals, 83 quadrupole couplings of various elements lay typically 10% from the measured ones, and within 25% four times in five, though small ones can be far off."}, "notes": ["The gradients are for atoms at rest. Vzz is the tensor's principal value of largest size. A coupling is the size of eQVzz/h, for the isotope's tabulated quadrupole moment Q (Stone, IAEA, INDC(NDS)-0833, 2021). A site's number counts its element's sites in the structure's order."], "caution": "Some of these results are doubtful; see the notes after them.", "values": {"sites": {"Sc1": {"Vzz_1e21_V_per_m2": -0.56, "asymmetry": 0.83, "Vzz_axis": "towards a neighbouring Ru", "isotope": "45Sc", "quadrupole_coupling_size_MHz": 3.0, "highest_NQR_line_MHz": 0.597}, "Sc2": {"Vzz_1e21_V_per_m2": -2.21, "asymmetry": 0.68, "Vzz_axis": "along a", "isotope": "45Sc", "quadrupole_coupling_size_MHz": 11.8, "highest_NQR_line_MHz": 2.4}, "Ru1": {"Vzz_1e21_V_per_m2": -2.86, "asymmetry": 0.72, "isotope": "101Ru", "quadrupole_coupling_size_MHz": 31.8, "highest_NQR_line_MHz": 8.81}, "Ru2": {"Vzz_1e21_V_per_m2": 4.58, "asymmetry": 0.44, "isotope": "101Ru", "quadrupole_coupling_size_MHz": 51.0, "highest_NQR_line_MHz": 14.8}, "Ru3": {"Vzz_1e21_V_per_m2": 4.51, "asymmetry": 0.22, "isotope": "101Ru", "quadrupole_coupling_size_MHz": 50.2, "highest_NQR_line_MHz": 14.9}, "Ru4": {"Vzz_1e21_V_per_m2": -3.01, "asymmetry": 0.34, "isotope": "101Ru", "quadrupole_coupling_size_MHz": 33.4, "highest_NQR_line_MHz": 9.81}, "Ru5": {"Vzz_1e21_V_per_m2": 5.13, "asymmetry": 0.54, "isotope": "101Ru", "quadrupole_coupling_size_MHz": 57.1, "highest_NQR_line_MHz": 16.3}, "Si1": {"Vzz_1e21_V_per_m2": 1.92, "asymmetry": 0.5}, "Si2": {"Vzz_1e21_V_per_m2": -1.58, "asymmetry": 0.47}, "Si3": {"Vzz_1e21_V_per_m2": 0.5, "asymmetry": 0.29}}}, "structure": {"cell": {"a": 4.055, "b": 23.62, "c": 6.103}, "sites": [["Sc", "4a", 0, 0.0151, 0], ["Sc", "4a", 0, 0.3252, 0.0104], ["Ru", "4a", 0, 0.0985, 0.3485], ["Ru", "4a", 0, 0.2047, 0.2357], ["Ru", "4a", 0, 0.2076, 0.8069], ["Ru", "4a", 0, 0.3733, 0.5054], ["Ru", "4a", 0, 0.4454, 0.1642], ["Si", "4a", 0, 0.1095, 0.7498], ["Si", "4a", 0, 0.2737, 0.5191], ["Si", "4a", 0, 0.4515, 0.7749]], "relaxed_in": "r²SCAN", "starting_structure": "a calculated one from the Alexandria database"}, "ground_state": {"method": "r²SCAN", "program": "dft", "energy_above_hull_meV_per_atom": 84, "magnetic_order": "none"}, "notes_on_the_results": {"notes": ["At Ru1, Ru2, Ru3, Ru4, Ru5, Si1, Si2 and Si3, a coarser mesh of k-points may change the gradient by up to a quarter, or by 0.04 × 10²¹ V/m² where it is small.", "Where the asymmetry is near 1, Vzz's sign and axis say little.", "The remaining notes are on the crystal's structure and ground state.", "The crystal lies 84 meV per atom above another structure of this formula, one built by analogy with a form of Sc₂Ru₅GeSi₂, in space group P4/mbm."]}, "run_times": {"this_property": ["r²SCAN single point with electric field gradients, 2 runs (20 atoms): 29 s (336 k-points) and 52 s (640 k-points) on 16 vCPUs (AMD EPYC)."]}}